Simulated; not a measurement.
{"formula": "La2Ti2O7", "space_group": "Cmc2_1", "property": "Seebeck coefficient against doping and temperature", "of": {"carriers": "holes"}, "method": {"name": "Boltzmann equation at a constant relaxation time, on r²SCAN's bands with spin–orbit coupling", "program": "The DFT code and BoltzTraP2 26.3.1", "known_error": "In our only tests with gaps over 1 eV in r²SCAN, on three oxides and TiCoSb, whose gaps reach 2.2 eV, it fell short of all 14 measured coefficients, typically by a third. Our checks add no k-points between the lines that a note describes, so a value can occasionally be off by several times what they show, above all where many bands cross near an edge, as in a supercell."}, "notes": ["Each mass is that of one parabolic band with as many holes and the same conductivity or Seebeck coefficient.", "While one sign of carrier conducts, the coefficient depends on how the relaxation time changes with energy, and not on its length. The second set of values has scattering in proportion to the density of states, which in doped crystals missed measurements by more, nearly always falling short, and sometimes had the wrong sign.", "Doping only moves the Fermi level in the static crystal's bands, which is crude at 10²¹ per cm³. Phonon drag and polarons are left out, and whether the crystal can be so doped or so heated isn't calculated.", "The remaining notes are on the crystal's structure and ground state.", "A real form can lie above another if it is made at high pressure or temperature. DFT can also misrank two forms, as r²SCAN puts rutile above anatase, and hcp Co above bcc.", "In a wide-gap oxide of Ti, V, Nb, Ta, Mo or W, the gap in r²SCAN is typically 0 to 15% below the measured edge of absorption, by our tests."], "caution": "Some of these results are doubtful; see the notes after them.", "structure": {"cell": {"a": 3.908, "b": 25.593, "c": 5.582}, "sites": [["La", "4a", 0, 0.0525, 0], ["La", "4a", 0, 0.2022, 0.417], ["Ti", "4a", 0, 0.337, 0.4581], ["Ti", "4a", 0, 0.4392, 0.9973], ["O", "4a", 0, 0.0497, 0.5272], ["O", "4a", 0, 0.1535, 1], ["O", "4a", 0, 0.2805, 0.6734], ["O", "4a", 0, 0.2976, 0.1935], ["O", "4a", 0, 0.383, 0.8091], ["O", "4a", 0, 0.4077, 0.3168], ["O", "4a", 0, 0.4889, 0.7371]], "relaxed_in": "r²SCAN", "starting_structure": "a calculated one from the Materials Project"}, "values": {"net_doping_per_cm3": [1e+18, 1e+19, 1e+20, 1e+21], "seebeck_coefficient_microvolt_per_K": {"300 K": [716, 517, 318, 122], "600 K": [785, 587, 389, 195], "900 K": [833, 635, 437, 242]}, "seebeck_coefficient_with_scattering_by_density_of_states_microvolt_per_K": {"300 K": [706, 508, 308, 98], "600 K": [751, 552, 354, 153], "900 K": [792, 593, 395, 198]}, "seebeck_coefficient_by_axis_microvolt_per_K": {"a": {"300 K": [713, 514, 315, 115], "600 K": [772, 574, 375, 179], "900 K": [816, 617, 419, 223]}, "b": {"300 K": [836, 638, 442, 259], "600 K": [null, null, null, null], "900 K": [null, null, null, null]}, "c": {"300 K": [727, 529, 332, 154], "600 K": [834, 636, 438, 248], "900 K": [882, 683, 485, 289]}}, "conductivity_over_relaxation_time_1e18_per_ohm_m_s": {"300 K": [0.0061, 0.061, 0.6, 5.3], "600 K": [0.0044, 0.044, 0.44, 4.0], "900 K": [0.0033, 0.033, 0.33, 3.1]}, "conductivity_over_relaxation_time_by_axis_1e18_per_ohm_m_s": {"a": {"300 K": [0.016, 0.16, 1.6, 14], "600 K": [0.011, 0.11, 1.1, 9.6], "900 K": [0.0076, 0.076, 0.75, 6.9]}, "b": {"300 K": [0.00021, 0.0021, 0.022, 0.29], "600 K": [null, null, null, null], "900 K": [null, null, null, null]}, "c": {"300 K": [0.002, 0.02, 0.19, 1.8], "600 K": [0.0019, 0.019, 0.19, 1.8], "900 K": [0.0018, 0.018, 0.18, 1.8]}}, "fermi_level_below_the_valence_band_top_eV": {"300 K": [-0.17, -0.11, -0.05, 0.03], "600 K": [-0.38, -0.26, -0.14, -0.01], "900 K": [-0.62, -0.44, -0.26, -0.07]}, "conductivity_mass_in_electron_masses": {"300 K": [4.6, 4.6, 4.7, 5.3], "600 K": [6.4, 6.4, 6.5, 7.1], "900 K": [8.5, 8.5, 8.6, 9.2]}, "seebeck_mass_in_electron_masses": {"300 K": [5.6, 5.6, 5.5, 4.6], "600 K": [4.8, 4.8, 4.8, 4.6], "900 K": [4.6, 4.6, 4.6, 4.6]}, "highest_power_factor_over_relaxation_time_1e10_W_per_m_K2_s": {"300 K": 9.2, "600 K": 15, "900 K": 18}, "doping_at_that_power_factor_per_cm3": {"300 K": 5e+20, "600 K": 1e+21, "900 K": 1e+21}, "seebeck_coefficient_at_that_power_factor_microvolt_per_K": {"300 K": 182, "600 K": 195, "900 K": 242}, "gap_of_these_bands_eV": 3.28}, "ground_state": {"method": "r²SCAN", "program": "dft", "energy_above_hull_meV_per_atom": 7, "magnetic_order": "none"}, "notes_on_the_results": {"notes": ["The bands have a gap of 3.28 eV, against a gap of 3.29 eV without spin–orbit coupling. r²SCAN puts empty f bands too low and filled ones too high, so these results would be unreliable if the narrow f bands of La lay near a band edge, which this calculation doesn't tell.", "The sums count the calculated bands' states within 1.2 eV of the band edges, with BoltzTraP2's limit on the Fermi function's argument (fd._FD_XMAX) set to 60. For the second set, our script finds the mean squared velocity at each energy in bins of 0.005 meV, on up to eight randomly shifted k-meshes.", "BoltzTraP2 interpolated the bands from 486 k-points that symmetry leaves distinct, and misses further points near the edges by about 1 meV. The crystal's lattice planes lie up to 12.8 Å apart, so each k-point near a band edge was put on a line of 16 across the zone, at right angles to those planes. As a check, the sums were repeated with lines of half as many, and with a Fourier series that is smoother from one line to the next, each time with other random shifts. That changes the given tables of Seebeck coefficients and conductivities by 4% or less, with a coefficient's size taken as at least 86 μV/K and at most 500. Any that it changes by over 5%, or doesn't give, is null, as is an axis's coefficient wherever its conductivity is. So is any mass or power factor that rests on one, or itself changes by over 10%, or whose best doping isn't settled.", "The values without an axis are for grains of all orientations side by side. It can conduct under 5% as well along b as it does at best, so the coefficient there is of little use.", "The highest power factor is sought among the dopings of 10¹⁷ to 10²¹ per cm³ that give the coefficient the carriers' own sign, and leave the Fermi level within 0.5 eV of the gap. At 600 and 900 K it is still rising at one of those limits.", "The remaining notes are on the crystal's structure and ground state.", "The crystal lies 7 meV per atom above another structure of this formula, a measured one (COD 1001022) in space group P2_1."]}, "run_times": {"this_property": ["r²SCAN+SOC single point with band energies, 4 runs (22 atoms, 40 k-points): from 55 s (bands at 43 k-points) to 7.1 min (bands at 191 k-points) on 16 vCPUs, summing to 13 min.", "BoltzTraP2, band interpolation and Boltzmann transport, 3 runs (22 atoms, 46 bands): from 64 s (272 irreducible k-points) to 2.1 min (486 irreducible k-points) on 4 vCPUs (AMD EPYC), summing to 5.1 min.", "Together these used 3.8 vCPU-hours."]}}